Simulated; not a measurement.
{"formula": "ZnBeSe2", "space_group": "Pna2_1", "property": "quasiparticle band gap", "method": {"name": "G₀W₀ from r²SCAN, without phonons or spin–orbit coupling, but for the values that name the coupling", "program": "dft", "known_error": "In our tests on 44 semiconductors without heavy atoms, none an oxide, G₀W₀ from r²SCAN missed the measured band gap by 0.15 eV on average, and was more often too wide."}, "notes": ["For the gap with spin–orbit coupling, each band edge is moved as the coupling moves it in r²SCAN.", "Excitons absorb light below this gap: by some tens of meV in a covalent semiconductor, by up to several tenths of an eV in an oxide, and by 1 to 4 eV where molecular ions or separate groups, such as NO₂⁻ or VO₄³⁻, hold them.", "The DFT code gives the quasiparticle levels, and our own scripts extrapolate them in plane waves and k-points and interpolate them onto a denser mesh of k-points."], "values": {"band_gap_eV": 4.12, "gap_type": "direct", "valence_top_at": "Γ", "conduction_bottom_at": "Γ", "least_direct_gap_eV": 4.12, "numerical_error_eV": 0.06, "quasiparticle_weight_at_valence_top": 0.8, "quasiparticle_weight_at_conduction_bottom": 0.81, "gap_between_the_same_states_in_r²SCAN_eV": 3.17, "gap_between_the_same_states_with_bare_exchange_eV": 9.8, "band_gap_with_spin_orbit_eV": 4.0, "least_direct_gap_with_spin_orbit_eV": 4.0}, "structure": {"cell": {"a": 6.584, "b": 7.651, "c": 6.283}, "sites": [["Zn", "4a", 0.0872, 0.1239, 0], ["Be", "4a", 0.0776, 0.6255, 0.0015], ["Se", "4a", 0.0683, 0.6108, 0.6435], ["Se", "4a", 0.0976, 0.1392, 0.6108]], "relaxed_in": "r²SCAN", "starting_structure": "a calculated one from the Alexandria database"}, "ground_state": {"method": "r²SCAN", "program": "dft", "energy_above_hull_meV_per_atom": 13, "band_gap_eV": 3.17, "magnetic_order": "none"}, "notes_on_the_results": {"notes": ["On 16 k-points, with the screening and the empty bands cut off at 100 eV, G₀W₀'s gap is an unconverged 4.08 eV. Extrapolating the mesh, from 8 and 16 points, changes that by +0.03 eV. Extrapolating the basis, by runs with harder PAW files and cutoffs of up to 260 eV on a coarser mesh, and by a remainder that is fitted to higher cutoffs in small cells, changes it by +0.01 eV. The numerical error is about ±0.06 eV, mostly from the basis."]}, "run_times": {"this_property": ["G₀W₀@r²SCAN quasiparticle energies with their ground state, 4 runs (16 atoms): from 12 s (2 k-points, 811 bands, 100 eV screening cutoff) to 73 s (2 k-points, 1,635 bands, 165 eV screening cutoff) on 4 vCPUs (AMD EPYC), summing to 3.0 min.", "G₀W₀@r²SCAN quasiparticle energies with their ground state, 2 runs (16 atoms): 37 s (16 k-points, 811 bands, 100 eV screening cutoff) and 59 s (2 k-points, 3,125 bands, 260 eV screening cutoff) on 16 vCPUs (AMD EPYC).", "r²SCAN single point with band energies (16 atoms, 36 k-points, bands at 2 k-points): 15 s on 4 vCPUs (AMD EPYC).", "r²SCAN+SOC single point with band energies (16 atoms, 36 k-points, with a search for the band edges over many further k-points): 22 s on 16 vCPUs (AMD EPYC).", "Together these used 45 vCPU-minutes."]}}